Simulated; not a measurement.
{"formula": "Ag4SF2", "space_group": "P2_1/m", "property": "Bader charges", "method": {"name": "r²SCAN, with Bader's analysis of the density", "program": "our DFT code", "known_error": "In our tests on over 100 crystals, our DFT code's and VASP's mean charges of an element differed by 0.01 e in the median, and by about 0.3 e at most, in perchlorates, where our DFT code's match a calculation with all the electrons."}, "notes": ["Sites are numbered by element in the order of the structure's list, and are given only where an element's atoms differ by 0.05 e or more.", "A Bader charge is not an oxidation state: in a salt it's usually smaller, and in an alloy it also counts how the atoms share the space.", "Our own script averages the atoms' charges, and gives any maximum of the density on a bond between two like atoms of a non-metal or metalloid to those atoms.", "Electrons between the atoms, as in an electride, count as an atom's unless the density has a maximum there.", "The remaining notes are on the crystal's structure and ground state.", "r²SCAN puts Cu's and Ag's filled d levels too high, so such a compound's gap is typically 0.6 to 1.1 eV too narrow, and can close."], "caution": "The crystal's structure or ground state is in some doubt; see the notes after the results.", "values": {"mean_charges_e": {"Ag": 0.54, "S": -0.68, "F": -0.74}, "charges_of_unlike_sites_e": {"Ag1": 0.52, "Ag2": 0.48, "Ag3": 0.58}, "mean_basin_volumes_Å3": {"Ag": 18.9, "S": 21.0, "F": 12.6}}, "structure": {"cell": {"a": 6.308, "b": 5.914, "c": 7.143, "beta": 114.11}, "sites": [["Ag", "2e", 0.2026, 0.25, 0.0752], ["Ag", "2e", 0.7208, 0.25, 0.8645], ["Ag", "4f", 0.2668, 0.0058, 0.612], ["S", "2e", 0.9908, 0.25, 0.7068], ["F", "2e", 0.4215, 0.25, 0.4073], ["F", "2e", 0.5845, 0.25, 0.0901]], "relaxed_in": "r²SCAN", "starting_structure": "a calculated one from the Alexandria database"}, "ground_state": {"method": "r²SCAN", "program": "our DFT code", "energy_above_hull_meV_per_atom": 47, "magnetic_order": "none"}, "notes_on_the_results": {"notes": ["The remaining notes are on the crystal's structure and ground state.", "Started from a learned potential's guess instead, DFT relaxes the crystal into another form, with space group Cmcm and 16.56 Å³ per atom, which is 6 meV per atom lower, and which the energy above the hull doesn't count."]}, "run_times": {"this_property": ["Our DFT code, r²SCAN single point with Bader charges (14 atoms, 392 k-points): 18 s on 16 vCPUs (AMD EPYC)."]}}